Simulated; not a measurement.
{"material": "monolayer BiOBr on NbSe₂", "family": "contacts to monolayer semiconductors", "design": {"channel": "BiOBr", "contact": "NbSe2", "face": null}, "system": "monolayer BiOBr on NbSe₂", "channel": "BiOBr", "contact": "NbSe₂", "contact_structure": "2H", "contact_face": "(0001)", "method": "One unstrained sheet on a slab of the contact, relaxed in r²SCAN+rVV10 by our DFT code, with 0.1 eV of Gaussian smearing, from a structure that the learned potential PET-MAD had chosen and relaxed. The Fermi level and the electrostatic potential are from r²SCAN+rVV10 single points in our DFT code. The work of separation is from r²SCAN+rVV10 single points on the whole and its two parts, in our DFT code. The free sheet's HSE06 band edges, from our DFT code, with spin–orbit shifts from HSE06 runs with and without the coupling in our DFT code, are placed by the electrostatic potential at the sheet's innermost atoms. The values are the cells' weighted mean. The check against measurements used spin–orbit shifts from r²SCAN+rVV10 in VASP, and wasn't repeated with the shifts that are used here.", "check_against_measurements": {"summary": "Against published spectra of 18 monolayers on clean conductors (such as those of Bruix et al.), hole barriers were 0.20 eV off (root mean square, and 0.64 at worst), and the change from one channel to another 0.13 eV off, while three monolayer transistors' electron barriers (Xing et al. and Liu et al.) were 0.16 to 0.63 eV under the calculated ones. The change from one contact to another is much less sure: in those spectra it was 0.23 eV off, no better than predicting no change (0.20), and in devices, mostly of thicker flakes that were calculated as one sheet, it was 0.34 eV off against 0.42, a gain that rests on one laboratory's series, with only 5 of 14 large calculated changes measured at half their size or more. One more measured contact gave no result, as its relaxation didn't settle. A later comparison, with one spectrum each of MoSSe, WSSe, PtTe₂, phosphorene, arsenene and PbI₂ (such as that of Sakano et al.), was worse: their hole barriers were 0.38 eV off (0.73 for phosphorene), and a change of channel 0.41 eV, against 0.73 for predicting none. Beyond those, only the dichalcogenides of Mo and W, PtSe₂, InSe and GaSe were compared. The other properties, the metallic compounds and most of the other contacts weren't.", "properties": {"electron barrier": {"bar": "missed, with an error of 0.23 eV in a change of contact in spectra, against 0.20 for predicting no change, though it met the bar in devices and, over all the spectra, for a change of channel", "least_change_taken_as_resolved": "0.45 eV"}, "hole barrier": {"bar": "missed, with an error of 0.23 eV in a change of contact in spectra, against 0.20 for predicting no change, though it met the bar in devices and, over all the spectra, for a change of channel", "least_change_taken_as_resolved": "0.45 eV"}}, "failed": {"a barrier's change between two contacts, against spectra": "an error in a change of 0.23 eV, against a bar of 0.40 and 0.20 for predicting no change, though it beat that against devices"}}, "limits": "This is an ideal, clean and static contact to an undoped sheet, unlike a metal that is evaporated straight onto one. The free sheet's edges are moved rigidly, which leaves out the contact's screening of the gap and the mixing of their states. Barriers read from transistors can be far lower. Only pure Fe, Co and Ni have spin, and no charge density wave is looked for, though a contact's free top layer can relax into one. The sheet can shift one thin slab's work function by up to about 0.3 eV.", "definitions": "The electron barrier is the sheet's conduction edge less the Fermi level, and the hole barrier the Fermi level less its valence edge. The spacing is between the two facing planes of atoms. The work of separation parts the two without letting either relax.", "free_sheet": {"structure": "matlockite type", "lattice_A": [3.898, 3.898], "ionisation_energy_eV": 7.879, "electron_affinity_eV": 4.886}, "values": {"electron_barrier_eV": 0.777, "hole_barrier_eV": 2.216, "work_function_of_slab_underside_eV": 5.784, "vacuum_level_change_on_adding_sheet_eV": -0.091, "rigid_work_of_separation_J_per_m2": 0.23, "spacing_between_outer_planes_A": 3.397}, "cells": [{"contact_thickness": "2 layers", "contact_strains": [0.0184, -0.0139], "area_A2": 167.18, "weight": 1, "values": {"electron_barrier_eV": 0.777, "hole_barrier_eV": 2.216, "work_function_of_slab_underside_eV": 5.784, "vacuum_level_change_on_adding_sheet_eV": -0.091, "rigid_work_of_separation_J_per_m2": 0.23, "spacing_between_outer_planes_A": 3.397}, "largest_force_eV_per_A": 0.007, "structure_from_learned_potential": {"cell_A": [[3.898, 11.695, 0.0], [-11.695, 7.797, 0.0], [0.0, 0.0, 32.872]], "symbols": ["Bi", "Br", "Bi", "O", "O", "Br", "Bi", "Br", "Bi", "O", "O", "Br", "Bi", "Br", "Bi", "O", "O", "Br", "Bi", "Br", "Bi", "O", "O", "Br", "Bi", "Br", "Bi", "O", "O", "Br", "Bi", "Br", "Bi", "O", "O", "Br", "Bi", "Br", "Bi", "O", "O", "Br", "Bi", "Br", "Bi", "O", "O", "Br", "Bi", "Br", "Bi", "O", "O", "Br", "Bi", "Br", "Bi", "O", "O", "Br", "Bi", "Br", "Bi", "O", "O", "Br", "Se", "Se", "Se", "Se", "Se", "Se", "Se", "Se", "Se", "Se", "Se", "Se", "Se", "Se", "Se", "Se", "Nb", "Nb", "Nb", "Nb", "Nb", "Nb", "Nb", "Nb", "Nb", "Nb", "Nb", "Nb", "Nb", "Nb", "Nb", "Nb", "Se", "Se", "Se", "Se", "Se", "Se", "Se", "Se", "Se", "Se", "Se", "Se", "Se", "Se", "Se", "Se", "Se", "Se", "Se", "Se", "Se", "Se", "Se", "Se", "Se", "Se", "Se", "Se", "Se", "Se", "Se", "Se", "Nb", "Nb", "Nb", "Nb", "Nb", "Nb", "Nb", "Nb", "Nb", "Nb", "Nb", "Nb", "Nb", "Nb", "Nb", "Nb", "Se", "Se", "Se", "Se", "Se", "Se", "Se", "Se", "Se", "Se", "Se", "Se", "Se", "Se", "Se", "Se"], "positions_A": [[-15.296, 24.427, 24.261], [-13.348, 26.374, 25.872], [-13.353, 26.377, 21.752], [-15.297, 26.376, 23.006], [-13.35, 24.424, 23.006], [-15.29, 24.429, 20.13], [-15.296, 28.327, 24.259], [-13.35, 30.274, 25.871], [-13.35, 30.272, 21.752], [-15.297, 30.275, 23.005], [-13.349, 28.325, 23.008], [-15.271, 28.326, 20.137], [-15.296, 32.224, 24.257], [-13.352, 34.174, 25.871], [-13.348, 34.167, 21.752], [-15.297, 34.174, 23.003], [-13.346, 32.227, 23.007], [-15.265, 32.235, 20.145], [-11.4, 20.532, 24.256], [-9.45, 22.476, 25.867], [-9.451, 22.478, 21.75], [-11.4, 22.475, 23.002], [-9.45, 20.529, 22.999], [-11.416, 20.496, 20.137], [-11.399, 24.429, 24.256], [-9.449, 26.374, 25.869], [-9.45, 26.378, 21.749], [-11.399, 26.375, 23.004], [-9.449, 24.426, 22.999], [-11.426, 24.404, 20.143], [-11.398, 28.325, 24.258], [-9.448, 30.272, 25.87], [-9.453, 30.277, 21.749], [-11.398, 30.274, 23.006], [-9.449, 28.323, 23.0], [-11.424, 28.322, 20.143], [-11.397, 32.223, 24.26], [-9.448, 34.17, 25.872], [-9.455, 34.176, 21.75], [-11.398, 34.173, 23.006], [-9.451, 32.22, 23.002], [-11.413, 32.229, 20.128], [-7.499, 16.628, 24.256], [-5.556, 18.58, 25.87], [-5.552, 18.573, 21.751], [-7.5, 18.582, 23.001], [-5.549, 16.635, 23.004], [-7.477, 16.662, 20.146], [-7.499, 20.526, 24.256], [-5.555, 22.479, 25.869], [-5.555, 22.473, 21.75], [-7.5, 22.48, 22.999], [-5.551, 20.534, 23.001], [-7.491, 20.564, 20.137], [-7.5, 24.427, 24.257], [-5.553, 26.376, 25.867], [-5.556, 26.373, 21.75], [-7.501, 26.376, 22.998], [-5.553, 24.43, 22.999], [-7.501, 24.44, 20.127], [-7.501, 28.328, 24.257], [-5.552, 30.274, 25.866], [-5.555, 30.274, 21.751], [-7.502, 30.272, 22.999], [-5.553, 28.327, 22.999], [-7.508, 28.307, 20.128], [0.688, 10.234, 16.668], [0.439, 6.812, 16.669], [0.191, 3.388, 16.665], [-0.06, -0.03, 16.66], [-2.234, 12.163, 16.683], [-2.472, 8.758, 16.664], [-2.712, 5.359, 16.658], [-2.96, 1.955, 16.662], [-5.181, 14.124, 16.711], [-5.42, 10.709, 16.722], [-5.658, 7.292, 16.718], [-5.897, 3.878, 16.702], [-8.111, 16.057, 16.653], [-8.362, 12.655, 16.656], [-8.605, 9.25, 16.672], [-8.842, 5.84, 16.691], [-1.323, 10.389, 15.008], [-1.559, 6.982, 14.997], [-1.809, 3.575, 14.996], [1.829, 11.861, 15.001], [-4.274, 12.34, 15.053], [-4.523, 8.929, 15.049], [-4.761, 5.516, 15.039], [-1.093, 13.8, 15.024], [-7.168, 14.274, 15.016], [-7.41, 10.867, 15.029], [-7.661, 7.462, 15.039], [-4.019, 15.749, 15.045], [1.568, 8.444, 15.001], [1.318, 5.024, 15.0], [-10.611, 9.4, 15.002], [-6.938, 17.682, 15.006], [0.679, 10.23, 13.341], [0.439, 6.812, 13.333], [0.195, 3.391, 13.334], [-0.051, -0.026, 13.343], [-2.256, 12.177, 13.373], [-2.503, 8.768, 13.366], [-2.744, 5.358, 13.357], [-2.982, 1.947, 13.349], [-5.153, 14.118, 13.373], [-5.401, 10.711, 13.376], [-5.652, 7.301, 13.378], [-5.903, 3.891, 13.376], [-8.092, 16.055, 13.354], [-8.332, 12.647, 13.364], [-8.57, 9.24, 13.369], [-8.808, 5.833, 13.37], [-0.406, 8.609, 10.321], [-0.65, 5.198, 10.321], [-0.893, 1.787, 10.321], [2.761, 10.071, 10.321], [-3.33, 10.558, 10.321], [-3.574, 7.147, 10.321], [-3.817, 3.736, 10.321], [-0.162, 12.02, 10.321], [-6.254, 12.508, 10.321], [-6.497, 9.096, 10.321], [-6.741, 5.685, 10.321], [-3.086, 13.97, 10.321], [-9.178, 14.457, 10.321], [-9.421, 11.046, 10.321], [-9.665, 7.634, 10.321], [-6.01, 15.919, 10.321], [-1.3, 10.396, 8.669], [-1.543, 6.985, 8.669], [-1.787, 3.574, 8.669], [1.868, 11.858, 8.669], [-4.223, 12.345, 8.669], [-4.467, 8.934, 8.669], [-4.711, 5.523, 8.669], [-1.056, 13.807, 8.669], [-7.147, 14.294, 8.669], [-7.391, 10.883, 8.669], [-7.634, 7.472, 8.669], [-3.98, 15.756, 8.669], [1.624, 8.447, 8.669], [1.381, 5.036, 8.669], [-10.558, 9.421, 8.669], [-6.904, 17.706, 8.669], [-0.406, 8.609, 7.0], [-0.65, 5.198, 7.0], [-0.893, 1.787, 7.0], [2.761, 10.071, 7.0], [-3.33, 10.558, 7.0], [-3.574, 7.147, 7.0], [-3.817, 3.736, 7.0], [-0.162, 12.02, 7.0], [-6.254, 12.508, 7.0], [-6.497, 9.096, 7.0], [-6.741, 5.685, 7.0], [-3.086, 13.97, 7.0], [-9.178, 14.457, 7.0], [-9.421, 11.046, 7.0], [-9.665, 7.634, 7.0], [-6.01, 15.919, 7.0]]}, "structure_after_dft": {"cell_A": [[3.898, 11.695, 0.0], [-11.695, 7.797, 0.0], [0.0, 0.0, 32.872]], "symbols": ["Bi", "Br", "Bi", "O", "O", "Br", "Bi", "Br", "Bi", "O", "O", "Br", "Bi", "Br", "Bi", "O", "O", "Br", "Bi", "Br", "Bi", "O", "O", "Br", "Bi", "Br", "Bi", "O", "O", "Br", "Bi", "Br", "Bi", "O", "O", "Br", "Bi", "Br", "Bi", "O", "O", "Br", "Bi", "Br", "Bi", "O", "O", "Br", "Bi", "Br", "Bi", "O", "O", "Br", "Bi", "Br", "Bi", "O", "O", "Br", "Bi", "Br", "Bi", "O", "O", "Br", "Se", "Se", "Se", "Se", "Se", "Se", "Se", "Se", "Se", "Se", "Se", "Se", "Se", "Se", "Se", "Se", "Nb", "Nb", "Nb", "Nb", "Nb", "Nb", "Nb", "Nb", "Nb", "Nb", "Nb", "Nb", "Nb", "Nb", "Nb", "Nb", "Se", "Se", "Se", "Se", "Se", "Se", "Se", "Se", "Se", "Se", "Se", "Se", "Se", "Se", "Se", "Se", "Se", "Se", "Se", "Se", "Se", "Se", "Se", "Se", "Se", "Se", "Se", "Se", "Se", "Se", "Se", "Se", "Nb", "Nb", "Nb", "Nb", "Nb", "Nb", "Nb", "Nb", "Nb", "Nb", "Nb", "Nb", "Nb", "Nb", "Nb", "Nb", "Se", "Se", "Se", "Se", "Se", "Se", "Se", "Se", "Se", "Se", "Se", "Se", "Se", "Se", "Se", "Se"], "positions_A": [[-15.293, 24.43, 24.203], [-13.343, 26.376, 25.792], [-13.348, 26.382, 21.694], [-15.294, 26.378, 22.952], [-13.348, 24.426, 22.95], [-15.286, 24.423, 20.108], [-15.293, 28.33, 24.202], [-13.346, 30.278, 25.792], [-13.343, 30.276, 21.697], [-15.295, 30.278, 22.951], [-13.346, 28.326, 22.953], [-15.272, 28.322, 20.116], [-15.294, 32.228, 24.198], [-13.35, 34.179, 25.792], [-13.34, 34.172, 21.697], [-15.294, 34.179, 22.947], [-13.343, 32.229, 22.953], [-15.264, 32.234, 20.132], [-11.398, 20.533, 24.194], [-9.446, 22.48, 25.784], [-9.447, 22.482, 21.691], [-11.397, 22.478, 22.943], [-9.448, 20.532, 22.94], [-11.417, 20.507, 20.109], [-11.398, 24.43, 24.195], [-9.444, 26.376, 25.786], [-9.447, 26.381, 21.69], [-11.396, 26.377, 22.946], [-9.447, 24.429, 22.94], [-11.421, 24.413, 20.112], [-11.396, 28.326, 24.199], [-9.442, 30.273, 25.789], [-9.45, 30.282, 21.691], [-11.396, 30.277, 22.951], [-9.448, 28.324, 22.942], [-11.422, 28.325, 20.114], [-11.395, 32.225, 24.202], [-9.442, 34.172, 25.791], [-9.45, 34.181, 21.693], [-11.396, 34.176, 22.952], [-9.449, 32.222, 22.946], [-11.408, 32.225, 20.106], [-7.497, 16.632, 24.196], [-5.554, 18.586, 25.79], [-5.546, 18.578, 21.697], [-7.498, 18.586, 22.943], [-5.545, 16.638, 22.95], [-7.476, 16.659, 20.124], [-7.499, 20.53, 24.196], [-5.553, 22.485, 25.787], [-5.549, 22.477, 21.697], [-7.498, 22.484, 22.941], [-5.548, 20.536, 22.947], [-7.489, 20.56, 20.111], [-7.499, 24.43, 24.195], [-5.551, 26.382, 25.785], [-5.551, 26.379, 21.695], [-7.498, 26.38, 22.939], [-5.549, 24.434, 22.943], [-7.497, 24.44, 20.099], [-7.501, 28.33, 24.195], [-5.55, 30.279, 25.784], [-5.55, 30.277, 21.692], [-7.499, 30.275, 22.94], [-5.55, 28.33, 22.94], [-7.509, 28.316, 20.094], [0.817, 10.269, 16.673], [0.551, 6.818, 16.716], [0.304, 3.427, 16.684], [0.052, -0.016, 16.69], [-2.12, 12.186, 16.701], [-2.359, 8.772, 16.746], [-2.588, 5.377, 16.663], [-2.848, 1.967, 16.729], [-5.065, 14.162, 16.735], [-5.32, 10.716, 16.784], [-5.535, 7.326, 16.753], [-5.781, 3.891, 16.773], [-8.003, 16.079, 16.644], [-8.269, 12.678, 16.72], [-8.498, 9.275, 16.664], [-8.749, 5.86, 16.759], [-1.231, 10.353, 15.048], [-1.432, 7.061, 15.029], [-1.718, 3.528, 15.02], [1.972, 11.954, 15.016], [-4.216, 12.326, 15.092], [-4.363, 8.976, 15.094], [-4.678, 5.516, 15.082], [-0.963, 13.839, 15.066], [-7.068, 14.228, 15.044], [-7.288, 10.963, 15.061], [-7.554, 7.417, 15.079], [-3.861, 15.831, 15.093], [1.627, 8.431, 15.018], [1.464, 5.065, 15.016], [-10.55, 9.432, 15.02], [-6.811, 17.717, 15.023], [0.788, 10.267, 13.393], [0.536, 6.816, 13.342], [0.301, 3.43, 13.364], [0.059, -0.017, 13.354], [-2.149, 12.202, 13.449], [-2.407, 8.786, 13.375], [-2.634, 5.383, 13.427], [-2.893, 1.966, 13.347], [-5.029, 14.156, 13.44], [-5.298, 10.715, 13.407], [-5.531, 7.334, 13.442], [-5.795, 3.904, 13.408], [-7.982, 16.072, 13.405], [-8.233, 12.664, 13.357], [-8.453, 9.258, 13.444], [-8.7, 5.846, 13.385], [-0.406, 8.609, 10.361], [-0.65, 5.198, 10.361], [-0.893, 1.787, 10.361], [2.761, 10.071, 10.361], [-3.33, 10.558, 10.361], [-3.574, 7.147, 10.361], [-3.817, 3.736, 10.361], [-0.162, 12.02, 10.361], [-6.254, 12.508, 10.361], [-6.497, 9.096, 10.361], [-6.741, 5.685, 10.361], [-3.086, 13.97, 10.361], [-9.178, 14.457, 10.361], [-9.421, 11.046, 10.361], [-9.665, 7.634, 10.361], [-6.01, 15.919, 10.361], [-1.3, 10.396, 8.709], [-1.543, 6.985, 8.709], [-1.787, 3.574, 8.709], [1.868, 11.858, 8.709], [-4.223, 12.345, 8.709], [-4.467, 8.934, 8.709], [-4.711, 5.523, 8.709], [-1.056, 13.807, 8.709], [-7.147, 14.294, 8.709], [-7.391, 10.883, 8.709], [-7.634, 7.472, 8.709], [-3.98, 15.756, 8.709], [1.624, 8.447, 8.709], [1.381, 5.036, 8.709], [-10.558, 9.421, 8.709], [-6.904, 17.706, 8.709], [-0.406, 8.609, 7.04], [-0.65, 5.198, 7.04], [-0.893, 1.787, 7.04], [2.761, 10.071, 7.04], [-3.33, 10.558, 7.04], [-3.574, 7.147, 7.04], [-3.817, 3.736, 7.04], [-0.162, 12.02, 7.04], [-6.254, 12.508, 7.04], [-6.497, 9.096, 7.04], [-6.741, 5.685, 7.04], [-3.086, 13.97, 7.04], [-9.178, 14.457, 7.04], [-9.421, 11.046, 7.04], [-9.665, 7.634, 7.04], [-6.01, 15.919, 7.04]]}}], "notes_on_the_results": {"notes": ["the contact's top layer has distorted, by up to 0.10 Å, as in a charge density wave that fits this cell or by the sheet's pull, while the slab's bottom was held flat, so the barriers and the step in the vacuum level include any change that this makes in the contact"]}, "run_times": ["starting structure from the learned potential PET-MAD (162 atoms): 44 s on 16 vCPUs (AMD EPYC).", "r²SCAN+rVV10 relaxation in our DFT code (162 atoms): 4,875 s on 60 vCPUs (AMD EPYC).", "r²SCAN+rVV10 single point in our DFT code (162 atoms): 378 s on 60 vCPUs (AMD EPYC).", "r²SCAN+rVV10 single points on the whole and its two parts in our DFT code (162 atoms): 344 s on 60 vCPUs (AMD EPYC).", "HSE06 run on the free sheet of BiOBr for its spin–orbit shifts, without the coupling, started from r²SCAN, in our DFT code (6 atoms): 557 s on 16 vCPUs (Intel Xeon).", "HSE06 run on the free sheet of BiOBr for its spin–orbit shifts, with the coupling, started from r²SCAN, in our DFT code (6 atoms): 3,389 s on 16 vCPUs (Intel Xeon)."]}